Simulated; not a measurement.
{"film": "amorphous Y₂Si₂O₇", "guest": "Ta", "charge": "+3", "method": "Plane-wave PAW DFT in our DFT code, at Γ, in fixed periodic cells with one added atom of the guest. Many starts were proposed by a learned potential, and r²SCAN found every structure here, with a cutoff of 330 eV, coarse grids and a held total spin. Energies are single points at those structures, with a free spin and the program's search for lower electronic states, in r²SCAN, r²SCAN+rVV10 and PBEsol at 570 eV, and in HSE06 and DD-PBE0 at 510 eV. (The cutoffs are smooth, and the program's warnings quote their upper ends, 10% higher.) Another method may prefer another site, spin or path than r²SCAN's. DD-PBE0 is PBE0 with 1/ε∞ of exact exchange, here 0.32. A full shell with a wide gap was tested for a magnetic state only in r²SCAN. There is no spin–orbit coupling, and no thermal or zero-point term. A cell's highest filled and lowest empty Kohn–Sham levels are given where they lie at the guest, shifted for its images, which can put them outside the gap.", "cells": "The film is modelled by 5 periodic cells, with no surface, which were chosen from 8 for a low energy and a wide gap. They were quenched from the melt, with springs to keep hot anions from pairing: 5 by the learned potential NEP89, under 1 GPa, at a median of about 9 K/ps. The learned potential PET-MAD-S 1.6 then annealed each briefly and kept whichever of 210 or more local disturbances lowered it, and r²SCAN+rVV10 relaxed it to zero stress. This record uses 2 of them.", "check_against_measurements": "This film and charge haven't been checked. In the method's main check, which it missed, singly charged ions' barriers in SiO₂ and As₂Se₃ were about a quarter too low. Six looser comparisons were from 56% too low to 31% too high, and four disputed or doubtful measurements were missed by factors of 2 to 9.", "known_errors": "Cells' barriers scatter by a median 21% of their mean. A missed chain leaves a barrier too high, and a missed site too low. Searched twice as hard from another seed, 11 barriers under 2.8 eV moved by a mean of 7% (37% at worst). Higher ones are usually too high: 11 moved by a mean of 12% (39% at worst), mostly downwards. The RPA, at r²SCAN's structures, differed from 113 full shells' barriers by a mean of 4%, and VASP's r²SCAN from 14 barriers by 1%. In cells four times as large, 9 barriers at charge +1 moved by a mean of 1.4%, and 3 other saddles weren't found again. Real films have rarer and deeper traps, and other defects, than a few small cells do.", "film_alone": {"atoms_in_a_cell": {"O": 70, "Si": 20, "Y": 20}, "density_g_per_cm3": 4.04, "r²SCAN_permittivity_at_Γ_as_a_median_of_three_cells": {"static": 10.99, "optical": 3.09}, "gap_at_Γ_eV": {"r²SCAN": 4.9, "r²SCAN+rVV10": 4.79, "PBEsol": 4.26, "HSE06": 6.02, "DD-PBE0": 7.46}}, "definitions": "A cell's barrier is the highest top on the lowest chain of hops found that takes the guest from its lowest site to a site at least 10 Å away, and counts from the lowest site. The search, in r²SCAN, pulled the guest from the low sites in many directions, ran elastic bands between some of them, converged the saddles that mattered, and relaxed to both sides of each. The other methods were run only at the first site and r²SCAN's one or two highest tops, so they can miss their own highest. It's that atom's own barrier, with no field and no other defect. The charge is the whole cell's, and the barrier has no correction for its images. The film's strain energy is that of its atoms as they stand, with the guest taken away, over the untouched film. Its lasting change compares the last site with the first, each emptied and relaxed. Two of the film's atoms count as bonded up to 0.33 Å over their covalent radii's sum, unless both are Si, Ge, B or P and they share two or more N, O or C neighbours. A bond is listed as broken or made only if their distance also changes by over 0.5 Å, and a metal's contacts with metals, Si or Ge aren't listed.", "this_charge's_mean_energy_over_the_stablest_at_mid-gap_eV": {"r²SCAN": 0.52, "HSE06": 0.83}, "methods_spread_percent_of_r²SCAN's": 6, "methods_agree_on_the_cells'_order": true, "rates": {"about": "log₁₀ of the rate a second of such a move, from each method's mean barrier, with an assumed prefactor of 10¹³ a second, no field, and the film and the charge unchanged. An error of 0.2 eV is 1.5 powers of ten at 400 °C.", "100 °C": {"r²SCAN": -44.3, "r²SCAN+rVV10": -44.4, "PBEsol": -41.2, "HSE06": -43.7, "DD-PBE0": -43.6, "r²SCAN's_slowest_and_fastest_cells": [-53.0, -35.5]}, "400 °C": {"r²SCAN": -18.7, "r²SCAN+rVV10": -18.8, "PBEsol": -17.0, "HSE06": -18.4, "DD-PBE0": -18.4, "r²SCAN's_slowest_and_fastest_cells": [-23.6, -13.9]}}, "by_cell": {"cell 1": {"search": "5 paths that a learned potential proposed, 382 pulls and 9 bands met 272 sites and 53 converged saddles, in 23,065 force calls, of which the last 9,607 gained little or nothing.", "r²SCAN": {"first_site": {"film's_bonds_changed": {"broken": {"Y–O": 5}, "made": {"Y–O": 4}}, "neighbours_Å": "O 1.87, O 1.94, O 2.05, O 2.14, O 2.24", "guest's_Bader_charge_e": 2.11, "cell's_moment_μB": 0, "highest_filled_level": {"over_the_film's_valence_edge_eV": 1.82, "share_on_the_guest": 0.47}, "lowest_empty_level": {"over_the_film's_valence_edge_eV": 3.67, "share_on_the_guest": 0.47}, "film's_strain_energy_eV": 8.51, "atoms_within_3.6_Å_of_the_guest_xyz": "O 0.39 1.68 0.71; O 0.74 0.19 -1.78; O -1.64 -1.08 0.59; O 0.48 -0.62 1.99; O 0.63 -2.14 -0.17; O 3.11 -0.79 0.14; Y -3.24 0.02 -0.79; Si -2.57 -0.97 1.92; Si 0.71 1.22 -3.07; Y -1.43 3.04 0.69; O -2.20 -1.08 -2.44; Si -0.19 -0.34 3.45; Si -0.23 -3.52 -0.02"}, "highest_top": {"distance_from_the_lowest_site_Å": 6.8, "film's_bonds_changed_since_then": {"broken": {"Si–O": 2, "Y–O": 19}, "made": {"Y–O": 22, "Si–O": 2}}, "neighbours_Å": "O 1.89, O 1.94, O 2.02, O 2.03, O 2.84", "guest's_Bader_charge_e": 1.96, "cell's_moment_μB": 0, "highest_filled_level": {"over_the_film's_valence_edge_eV": 1.28, "share_on_the_guest": 0.6}, "lowest_empty_level": {"over_the_film's_valence_edge_eV": 3.05, "share_on_the_guest": 0.55}, "film's_strain_energy_eV": 7.91, "atoms_within_3.6_Å_of_the_guest_xyz": "O 0.20 -1.76 -0.66; O -1.90 -0.29 0.25; O 0.21 1.72 1.05; O 1.91 0.00 0.68; Si 1.84 1.64 0.99; O -1.73 1.50 -1.67; Si -2.67 1.06 -0.43; Si -0.64 -2.39 -1.96; Y -1.48 0.90 2.67; Y 2.43 -2.22 -0.04; O 2.44 2.26 -0.42; O -2.55 2.01 0.84; O 0.64 2.35 -2.48; O -0.62 -1.43 -3.23"}, "hops": [{"top_eV": 3.18, "top_is": "the highest point of a pull or a band, as no saddle converged", "neighbours_at_the_top_Å": "O 1.96, O 2.02, O 2.06, O 2.08, O 2.28", "next_site_eV": 0.55, "guest_moves_Å": 0.1, "film's_largest_move_Å": 2.2, "lesser_sites_passed": 1}, {"top_eV": 3.77, "neighbours_at_the_top_Å": "O 1.80, O 1.99, O 1.99, O 2.27, O 2.85, Y 3.27", "next_site_eV": 2.58, "neighbours_there_Å": "O 1.89, O 2.06, O 2.13, O 2.14, O 2.27, O 2.89", "guest_moves_Å": 4.1, "film's_largest_move_Å": 1.8, "lesser_sites_passed": 5}, {"neighbours_at_the_top_Å": "O 1.89, O 1.94, O 2.02, O 2.03, O 2.84", "next_site_eV": 4.02, "neighbours_there_Å": "O 1.91, O 2.09, O 2.15, O 2.23, O 2.25, O 2.38, O 2.59", "guest_moves_Å": 3.6, "film's_largest_move_Å": 1.6, "lesser_sites_passed": 4}, {"top_eV": 4.63, "next_site_eV": 3.75, "neighbours_there_Å": "O 1.98, O 1.99, O 2.06, O 2.09, O 2.15", "guest_moves_Å": 0.8, "film's_largest_move_Å": 1.8, "lesser_sites_passed": 1}, {"top_eV": 4.76, "next_site_eV": 2.79, "neighbours_there_Å": "O 1.88, O 2.00, O 2.05, O 2.08, O 2.26, Si 2.97", "guest_moves_Å": 0.6, "film's_largest_move_Å": 2.7, "lesser_sites_passed": 5}, {"top_eV": 4.34, "neighbours_at_the_top_Å": "O 1.89, O 1.95, O 2.04, O 2.45, O 2.78", "next_site_eV": 3.73, "neighbours_there_Å": "O 1.99, O 2.10, O 2.10, O 2.18, O 2.19, O 2.33, Y 2.91", "guest_moves_Å": 2.3, "film's_largest_move_Å": 1.3, "lesser_sites_passed": 3}], "film's_bonds_changed_at_the_end": {"broken": {"Y–O": 28, "Si–O": 3}, "made": {"Y–O": 30, "Si–O": 4}}, "lasting_change_in_the_film_eV": -0.53}}}, "doubts": ["Some of these results are doubtful; see the notes after them."], "notes_on_the_results": {"doubts": ["At the highest top in cell 1, the program questions the state or energy in HSE06 and DD-PBE0 (unconfirmed_nonmagnetic_state)."]}, "run_times": ["further relaxations at one charge, in r²SCAN at the searches' cutoff, in our DFT code, 2 runs (111 atoms): 100 to 133 s each on one H100.", "a stretch of the search for hops, in r²SCAN at the searches' cutoff, in our DFT code, 5 runs (111 atoms): 422 to 1,663 s each on one H100.", "searches for saddles and their ends with a learned potential, and not DFT, 4 runs (111 atoms): 452 to 645 s each on one shared H100.", "saddles from proposed paths, in r²SCAN at the searches' cutoff, in our DFT code, 2 runs (111 atoms): 231 to 315 s each on one H100.", "single points in r²SCAN, with the search for lower states, in our DFT code, 8 runs (110 to 111 atoms): 207 to 2,634 s each on 8 vCPUs (AMD EPYC 9755).", "single points in r²SCAN, then r²SCAN+rVV10, then PBEsol, with the search for lower states, in our DFT code, 5 runs (111 atoms): 268 to 953 s each on 8 vCPUs (AMD EPYC 9755).", "single points in HSE06, then DD-PBE0, with the search for lower states, in our DFT code, 5 runs (111 atoms): 38 to 119 s each on one H100.", "relaxations of the film with the guest taken out, in r²SCAN at the searches' cutoff, in our DFT code, 2 runs (110 atoms): 573 to 800 s each on 4 vCPUs (AMD EPYC 9755).", "bands that could complete a lower chain, in r²SCAN at the searches' cutoff, in our DFT code (111 atoms): 78 s on one H100."]}